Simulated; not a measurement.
{"formula": "K2LaHoS4", "space_group": "P2/m", "property": "effective masses", "method": {"name": "r²SCAN+rVV10 without spin–orbit coupling or phonons, as the bare bands' conductivity masses, averaged over each edge's carriers at 300 K", "program": "Our DFT code and BoltzTraP2 26.3.1", "known_error": "We have no test with 4f electrons in the core, and in our tests against HSE06 with spin–orbit coupling, r²SCAN's mean masses were 8% off for the electrons of 12 semiconductors and 13% off for the holes of nine, which were mostly too light."}, "notes": ["A carrier's mass is the harmonic mean over directions.", "The distance to the next band is the least at one k-point, among the states within 0.1 eV of the edge.", "Real 4f levels, which are left out, can lie within the gap, and then take the place of a band edge.", "Coordinates of k are in the reciprocal axes of the conventional cell.", "The remaining notes are on the crystal's structure and ground state.", "Ho is calculated as trivalent, with its 4f electrons held in the core, so their moment and levels are left out. Its PAW file is pslibrary's, regenerated with an added f projector that was set by agreement with VASP.", "The gap in r²SCAN+rVV10 is usually too narrow, but the 4f levels that are left out, above all Pr's and Tb's, can really lie inside a wide gap, and make the real one narrower still."], "values": {"electron_mass_mₑ": 0.64, "electron_masses_by_direction_mₑ": {"at 3° from a": 0.57, "along b": 0.6, "at 3° from the normal to the ab plane": 0.81}, "electron_density_of_states_mass_mₑ": 0.88, "effective_density_of_conduction_states_at_300_K_per_cm3": 2.1e+19, "conduction_bottom_at": "zone-boundary point k = (0.5, 0.5, −0.5)", "distance_to_the_next_conduction_band_eV": 0.08, "hole_mass_mₑ": 1.1, "hole_masses_by_direction_mₑ": {"at 4° from a": 0.71, "along b": 0.94, "at 4° from the normal to the ab plane": 3.7}, "hole_density_of_states_mass_mₑ": 1.5, "effective_density_of_valence_states_at_300_K_per_cm3": 4.7e+19, "valence_top_at": "Γ", "distance_to_the_next_valence_band_eV": 0.0}, "structure": {"cell": {"a": 7.17, "b": 4.131, "c": 7.646, "beta": 108.14}, "sites": [["K", "1a", 0, 0, 0], ["K", "1e", 0.5, 0.5, 0], ["La", "1f", 0, 0.5, 0.5], ["Ho", "1g", 0.5, 0, 0.5], ["S", "2m", 0.2501, 0, 0.7098], ["S", "2n", 0.277, 0.5, 0.2953]], "relaxed_in": "r²SCAN+rVV10", "starting_structure": "a calculated one from the Alexandria database"}, "ground_state": {"method": "r²SCAN+rVV10", "program": "our DFT code", "energy_above_hull_meV_per_atom": 14, "magnetic_order_without_4f_moments": "none"}, "run_times": {"this_property": ["Our DFT code, r²SCAN+rVV10 single point with band energies, 5 runs (8 atoms, 48 k-points): from 4 s (bands at 75 k-points) to 11 s (bands at 320 k-points) on 16 vCPUs, summing to 38 s.", "BoltzTraP2, band interpolation and Boltzmann transport (8 atoms, 6 bands, 582 irreducible k-points): 8 s on 4 vCPUs (AMD EPYC).", "Together these used 11 vCPU-minutes."]}}